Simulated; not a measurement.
{"formula": "AuBi2As", "space_group": "R3m", "property": "band gap", "method": {"name": "HSE06, without phonons or spin–orbit coupling, but for the values that name the coupling", "program": "dft", "known_error": "In our tests HSE06 closed several narrow gaps, of up to 0.3 eV, and an optical one of 0.75 eV. A zero can also be false where the real crystal has a lower symmetry."}, "structure": {"cell": {"a": 4, "c": 22.371}, "sites": [["Au", "3a", 0, 0, 0], ["Bi", "3a", 0, 0, 0.2486], ["Bi", "3a", 0, 0, 0.4158], ["As", "3a", 0, 0, 0.8313]], "relaxed_in": "r²SCAN+rVV10", "starting_structure": "a calculated one from the Alexandria database"}, "values": {"band_gap_eV": 0.0, "band_gap_with_spin_orbit_eV": 0.0}, "ground_state": {"method": "r²SCAN+rVV10", "program": "dft", "energy_above_hull_meV_per_atom": 115, "band_gap_eV": 0.0, "band_gap_with_spin_orbit_eV": 0.0, "magnetic_order": "none"}, "notes_on_the_results": {"notes": ["When HSE06 is made self-consistent with spin–orbit coupling, there is still no gap."]}, "run_times": {"this_property": ["HSE06 single point with band energies (4 atoms, 196 k-points, bands at 8 k-points): 40 s on 16 vCPUs (Intel Xeon).", "r²SCAN+SOC single point with band energies (4 atoms, 338 k-points, with a search for the band edges over many further k-points): 14 s on 16 vCPUs (Intel Xeon).", "HSE06+SOC single point with band energies (4 atoms, 196 k-points, bands at 3 k-points): 4.4 min on 16 vCPUs (Intel Xeon).", "r²SCAN single point, 2 runs (4 atoms): 8 s (100 k-points) and 34 s (2,646 k-points) on 4 vCPUs (Intel Xeon).", "r²SCAN single point with band energies (4 atoms, 500 k-points, bands at 276 k-points): 28 s on 4 vCPUs (Intel Xeon).", "Together these used 90 vCPU-minutes."]}}